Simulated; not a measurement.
{"formula": "ZnS", "space_group": "P3m1", "property": "electronic permittivity and Born charges", "method": {"name": "HSE06 perturbation theory, with the ions held, on the structure from r²SCAN", "program": "dft", "known_error": "In our tests of HSE06 on 19 crystals without moments, the electronic permittivity was typically 2% from the measured one, and at worst 35% too low."}, "notes": ["The indices and the reflectance, at normal incidence, hold well below the gap and above the vibrations, and the polarisability is by Clausius and Mossotti's relation. A single permittivity is a mean over directions, and the single index and the reflectance follow from the mean electronic permittivity. The principal indices are listed lowest first, and the birefringence is their spread.", "Tensors have x along a and y in the plane of a and b, and a Born tensor is that of the atom at its site's listed position, with a row for each direction of the field. An element's sites are numbered in the structure's order.", "The structure's stability wasn't tested in HSE06.", "The remaining notes are on the crystal's structure and ground state.", "The gap in r²SCAN is typically 20 to 30% too narrow, by our tests."], "values": {"electronic_permittivity": 5.13, "refractive_index": 2.26, "principal_refractive_indices": [2.262, 2.262, 2.272], "birefringence": 0.01, "reflectance_below_the_gap": 0.15, "electronic_polarisability_Å3_per_formula_unit": 5.42, "electronic_permittivity_tensor": [[5.11, 0, 0], [0, 5.11, 0], [0, 0, 5.16]], "born_charges_e": [{"site": "Zn1", "mean": 2.01}, {"site": "Zn2", "mean": 1.99, "tensor": [[1.96, 0, 0], [0, 1.96, 0], [0, 0, 2.04]]}, {"site": "Zn3", "mean": 1.99, "tensor": [[1.97, 0, 0], [0, 1.97, 0], [0, 0, 2.04]]}, {"site": "Zn4", "mean": 2.01}, {"site": "Zn5", "mean": 1.99, "tensor": [[1.97, 0, 0], [0, 1.97, 0], [0, 0, 2.04]]}, {"site": "Zn6", "mean": 2.0, "tensor": [[1.99, 0, 0], [0, 1.99, 0], [0, 0, 2.01]]}, {"site": "Zn7", "mean": 1.98, "tensor": [[1.96, 0, 0], [0, 1.96, 0], [0, 0, 2.04]]}, {"site": "Zn8", "mean": 1.99, "tensor": [[1.99, 0, 0], [0, 1.99, 0], [0, 0, 2.0]]}, {"site": "Zn9", "mean": 2.0, "tensor": [[1.99, 0, 0], [0, 1.99, 0], [0, 0, 2.0]]}, {"site": "Zn10", "mean": 2.0, "tensor": [[1.99, 0, 0], [0, 1.99, 0], [0, 0, 2.0]]}, {"site": "Zn11", "mean": 2.01}, {"site": "Zn12", "mean": 1.99, "tensor": [[1.97, 0, 0], [0, 1.97, 0], [0, 0, 2.03]]}, {"site": "Zn13", "mean": 2.01}, {"site": "Zn14", "mean": 1.99, "tensor": [[1.97, 0, 0], [0, 1.97, 0], [0, 0, 2.04]]}, {"site": "S1", "mean": -2.0, "tensor": [[-1.99, 0, 0], [0, -1.99, 0], [0, 0, -2.02]]}, {"site": "S2", "mean": -1.99, "tensor": [[-1.96, 0, 0], [0, -1.96, 0], [0, 0, -2.04]]}, {"site": "S3", "mean": -2.0}, {"site": "S4", "mean": -2.0, "tensor": [[-1.99, 0, 0], [0, -1.99, 0], [0, 0, -2.02]]}, {"site": "S5", "mean": -2.0}, {"site": "S6", "mean": -1.99, "tensor": [[-1.97, 0, 0], [0, -1.97, 0], [0, 0, -2.04]]}, {"site": "S7", "mean": -1.99, "tensor": [[-1.98, 0, 0], [0, -1.98, 0], [0, 0, -2.02]]}, {"site": "S8", "mean": -2.0, "tensor": [[-1.99, 0, 0], [0, -1.99, 0], [0, 0, -2.02]]}, {"site": "S9", "mean": -2.0, "tensor": [[-1.98, 0, 0], [0, -1.98, 0], [0, 0, -2.03]]}, {"site": "S10", "mean": -2.0, "tensor": [[-1.98, 0, 0], [0, -1.98, 0], [0, 0, -2.03]]}, {"site": "S11", "mean": -2.0, "tensor": [[-1.99, 0, 0], [0, -1.99, 0], [0, 0, -2.02]]}, {"site": "S12", "mean": -2.0}, {"site": "S13", "mean": -2.0, "tensor": [[-1.99, 0, 0], [0, -1.99, 0], [0, 0, -2.02]]}, {"site": "S14", "mean": -2.0}]}, "measured": ["Measured on ZnS (phase not stated): electronic permittivity 5.07 (300 K).", "Measured on ZnS (phase not stated): electronic permittivity 5.14 (298 K).", "Measured on ZnS (phase not stated): electronic permittivity 5.13.", "Measured on ZnS (phase not stated): refractive index 2.37 (mean index).", "Measured on ZnS (zincblende, F-43m): refractive index 2.3.", "Measured on ZnS (β, F-43m): refractive index 2.3 (300 K).", "Measured on ZnS (wurtzite, P63mc): size of the birefringence 0.02.", "Measured on ZnS (wurtzite, P63mc): size of the birefringence 0.004 (single crystal, at 1400 nm)."], "structure": {"cell": {"a": 3.809, "c": 43.626}, "sites": [["Zn", "1a", 0, 0, 0], ["Zn", "1a", 0, 0, 0.143], ["Zn", "1a", 0, 0, 0.286], ["Zn", "1a", 0, 0, 0.5715], ["Zn", "1a", 0, 0, 0.7144], ["Zn", "1b", "1/3", "2/3", 0.0714], ["Zn", "1b", "1/3", "2/3", 0.2145], ["Zn", "1b", "1/3", "2/3", 0.4287], ["Zn", "1b", "1/3", "2/3", 0.643], ["Zn", "1b", "1/3", "2/3", 0.8572], ["Zn", "1c", "2/3", "1/3", 0.3573], ["Zn", "1c", "2/3", "1/3", 0.5002], ["Zn", "1c", "2/3", "1/3", 0.7858], ["Zn", "1c", "2/3", "1/3", 0.9287], ["S", "1a", 0, 0, 0.0535], ["S", "1a", 0, 0, 0.1966], ["S", "1a", 0, 0, 0.3395], ["S", "1a", 0, 0, 0.625], ["S", "1a", 0, 0, 0.7679], ["S", "1b", "1/3", "2/3", 0.125], ["S", "1b", "1/3", "2/3", 0.2681], ["S", "1b", "1/3", "2/3", 0.4823], ["S", "1b", "1/3", "2/3", 0.6966], ["S", "1b", "1/3", "2/3", 0.9108], ["S", "1c", "2/3", "1/3", 0.4108], ["S", "1c", "2/3", "1/3", 0.5537], ["S", "1c", "2/3", "1/3", 0.8393], ["S", "1c", "2/3", "1/3", 0.9822]], "relaxed_in": "r²SCAN", "starting_structure": "a calculated one from the Materials Project"}, "ground_state": {"method": "r²SCAN", "program": "dft", "energy_above_hull_meV_per_atom": 0, "magnetic_order": "none"}, "notes_on_the_results": {"notes": ["The field's k-mesh was a little too coarse. So the response is corrected by two thirds of the change that r²SCAN shows from that mesh to a converged one, since HSE06's electronic permittivity changed by about that share in our tests. Uncorrected, its mean is 5.07."]}, "run_times": {"this_property": ["HSE06 single point (28 atoms, 25 k-points): 1.8 min on 16 vCPUs (AMD EPYC).", "HSE06 DFPT permittivity and Born charges with their ground state (28 atoms, 25 k-points): 89 min on 16 vCPUs (AMD EPYC).", "r²SCAN DFPT permittivity and Born charges with their ground state, 2 runs (28 atoms): 57 s (25 k-points) and 3.4 min (49 k-points, 144-point k-mesh for the field's response in a reduced basis) on 16 vCPUs (AMD EPYC).", "Together these used 25 vCPU-hours."]}}